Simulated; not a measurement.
{"formula": "FeGa2Se2S2", "space_group": "C2", "property": "refractive index and optical absorption", "method": {"name": "r²SCAN by independent particles, moved to HSE06's gap, without excitons, local fields, phonons or spin–orbit coupling", "program": "dft", "known_error": "We have no test on magnets, and in our tests on 54 other crystals with direct gaps over 1.2 eV, it missed the refractive index measured below the gap by 3% on average."}, "notes": ["HSE06 can open a false gap in a magnetic chalcogenide, pnictide or intermetallic compound of V, Cr, Fe, Co or Ni that is really a metal, or make a real gap far too wide: in one of our tests three times the measured one.", "The onsets share the error of HSE06's gap. In our tests on 44 magnetic insulators of 3d metals, HSE06 missed the measured gap, mostly an edge of absorption, by 0.7 eV on average, and was usually too wide.", "The remaining notes are on the crystal's structure and ground state.", "r²SCAN can choose the wrong magnetic order, or give one to a crystal that really has none."], "caution": "Some of these results are doubtful; see the notes after them.", "values": {"refractive_index_at_long_wavelengths": 2.32, "electronic_permittivity": 5.37, "refractive_index_at_589_nm": 2.41, "refractive_index_at_589_nm_by_polarisation": {"at 12° from b": 2.39, "at 64° from a": 2.42, "at 20° from c": 2.43}, "birefringence_at_long_wavelengths": 0.038, "birefringence_at_589_nm": 0.041, "abbe_number": 17, "onset_of_direct_absorption_at_1_per_μm_eV": 2.93, "onset_above_band_gap_eV": 0.22, "onset_of_direct_absorption_at_10_per_μm_eV": 4.18, "direct_absorption_at_589_nm_per_μm": 0, "efficiency_of_an_ideal_solar_cell_0.5_μm_thick_by_direct_absorption_percent": 4.6}, "structure": {"cell": {"a": 7.714, "b": 10.479, "c": 5.458, "beta": 133.68}, "sites": [["Fe", "2a", 0, 0, 0], ["Ga", "2a", 0, 0.492, 0], ["Ga", "2b", 0, 0.7375, 0.5], ["Se", "4c", 0.2355, 0.359, 0.4987], ["S", "4c", 0.2394, 0.6184, 0.9896]], "relaxed_in": "r²SCAN", "starting_structure": "a calculated one from the Open Quantum Materials Database"}, "ground_state": {"method": "r²SCAN", "program": "dft", "energy_above_hull_meV_per_atom": 18, "magnetic_order": "antiferromagnetic"}, "notes_on_the_results": {"notes": ["Every transition is moved up by 2.06 eV, which makes the least direct gap 2.93 eV, as in HSE06. The band gap in HSE06 is 2.71 eV, and without phonons nothing is absorbed between the two.", "The transition across r²SCAN's least direct gap is forbidden or nearly so: its Kane energy 2|p|²/m is under 0.01 eV. No transition at that point up to 3.0 eV higher has a mean Kane energy of 1 eV.", "The polarisations' onsets lie close together: their spread, from where one reaches 1 per μm to where all do, is 0.03 eV.", "Up to 10 eV, the mean ε₂, smoothed by 0.1 eV, has peaks of 0.66 at 3.7 eV and 8.5 at 8.6 eV.", "Sunlight (AM1.5G) offers 3.9 mA/cm² above the band gap of 2.71 eV, of which a film 500 nm thick on a mirror, with no reflection at its front, absorbs 2.1 by direct transitions. With only the radiative loss of a perfect absorber with that gap, a film's efficiency would be 4.6%. That is as uncertain as the absorption near the edge.", "The shift exceeds the gap that it corrects, so the strength of the absorption near the edge is uncertain. Where that absorption is strong, the index is uncertain too, even at long wavelengths. In a magnet one shift for all transitions is crude, and those within an ion's own shell, which colour many such crystals, are missing.", "The remaining notes are on the crystal's structure and ground state.", "Without a U, the gap in r²SCAN of a compound with moments on an open d shell can be several times too narrow."]}, "run_times": {"this_property": ["HSE06 single point with band energies (14 atoms, 24 k-points, bands at 5 k-points, spin-polarised): 86 s on 16 vCPUs (AMD EPYC).", "r²SCAN single point with independent-particle optics (14 atoms, 128 k-points, 64-point k-mesh for the optics, 156 bands, k·p interpolation between the k-points, spin-polarised): 87 s on 16 vCPUs (AMD EPYC).", "r²SCAN single point with independent-particle optics (14 atoms, 128 k-points, 1 k-point for the optics, 31 empty bands, spin-polarised): 2.4 min on 16 vCPUs (AMD EPYC).", "Together these used 85 vCPU-minutes."]}}